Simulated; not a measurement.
{"formula": "LiTlSnTe2", "space_group": "C2/m", "property": "spin–orbit splittings at the band edges", "method": {"name": "r²SCAN with spin–orbit coupling", "program": "dft", "known_error": "In our tests on 11 semiconductors with no atom heavier than tellurium, r²SCAN's split-off energies were typically 5% under the measured ones (in Carrier and Wei, arXiv:cond-mat/0403409), while its gaps are usually too narrow, and its spin splittings have had only one test against measurement (Sakano et al., arXiv:1205.3005)."}, "notes": ["The bands, and so the gap, were made self-consistent with spin–orbit coupling, with no atom moved.", "The crystal has an inversion, which with time reversal keeps every level twofold, so no band's spins are split.", "Coordinates of k are in the reciprocal axes of the conventional cell.", "The remaining notes are on the crystal's structure and ground state.", "Without spin–orbit coupling, a narrow gap in r²SCAN+rVV10 of a compound of Sb, Te, Hg or Tl can be too wide as well as too narrow.", "With spin–orbit coupling a gap in r²SCAN+rVV10 is usually too narrow, so it needn't be nearer the real one than the gap without."], "structure": {"cell": {"a": 17.018, "b": 4.451, "c": 10.377, "beta": 126.42}, "sites": [["Li", "4i", 0.0652, 0, 0.1846], ["Tl", "4i", 0.1964, 0, 0.6599], ["Sn", "4i", 0.4095, 0, 0.2164], ["Te", "4i", 0.1413, 0, 0.0082], ["Te", "4i", 0.3799, 0, 0.6276]], "relaxed_in": "r²SCAN+rVV10", "starting_structure": "a calculated one from the Alexandria database"}, "values": {"r²SCAN_gap_without_the_coupling_eV": 0.66, "r²SCAN_gap_with_the_coupling_eV": 0.55, "valence_top_at": "near k = (0.13, 0, 0.29)", "conduction_bottom_at": "near k = (0.69, 0, −0.48)", "valence_spin_splitting_meV": 0, "valence_spin_splitting_coefficient_α_eV_Å": 0, "conduction_spin_splitting_meV": 0, "conduction_spin_splitting_coefficient_α_eV_Å": 0}, "ground_state": {"method": "r²SCAN+rVV10", "program": "dft", "energy_above_hull_meV_per_atom": 54, "magnetic_order": "none"}, "notes_on_the_results": {"notes": ["Without the coupling, neither edge is a threefold level that lies clear of the other bands, so no split-off energy is given."]}, "run_times": {"this_property": ["r²SCAN single point, 2 runs (10 atoms): 9 s (40 k-points) and 23 s (135 k-points) on 4 vCPUs (Intel Xeon).", "r²SCAN single point with band energies, 4 runs (10 atoms, 81 k-points): from 9 s (bands at 50 k-points) to 13 s (bands at 134 k-points) on 16 vCPUs (Intel Xeon), summing to 41 s.", "r²SCAN single point with band energies (10 atoms, 81 k-points, bands at 30 k-points): 22 s on 4 vCPUs (Intel Xeon).", "r²SCAN+SOC single point with band energies (10 atoms, 48 k-points, with a search for the band edges over many further k-points): 16 s on 16 vCPUs (Intel Xeon).", "Together these used 19 vCPU-minutes."]}}